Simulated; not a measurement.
{"formula": "NaInO2", "space_group": "R-3m", "property": "an insulator's gap by GW with its levels iterated, and r²SCAN's screening held", "method": {"name": "evGW₀, starting from the crystal as relaxed in r²SCAN", "program": "VASP 6.6.1; our DFT code", "as_run": ["evGW₀, by VASP on top of our DFT code's G₀W₀, on the structure that r²SCAN relaxed in our DFT code, without spin–orbit coupling or phonons. The levels in G are iterated, while the orbitals and the screening stay r²SCAN's."], "by_quantity": ["band gap, least direct gap: evGW₀"], "in_general": "The quasiparticle levels are put back into the Green's function until they reproduce themselves, while the orbitals and the screening stay r²SCAN's. That suits s and p semiconductors, and fails where r²SCAN's bands are poor. Spin–orbit coupling and phonons are left out. On nine simple solids it missed measured gaps, with phonons' effect removed, by 0.1 eV on average and 0.4 at worst. Our DFT code calculates the first step and VASP the further cycles. Our own scripts extrapolate the first step in plane waves and k-points, add the cycles' change, and interpolate onto denser bands."}, "notes": ["evGW₀, by VASP on top of our DFT code's G₀W₀, on the structure that r²SCAN relaxed in our DFT code, without spin–orbit coupling or phonons. The levels in G are iterated, while the orbitals and the screening stay r²SCAN's."], "values": {"band_gap_by_evGW₀_in_eV": 4.43, "least_direct_gap_by_evGW₀_in_eV": 4.51}, "structure": {"cell": {"a": 3.241, "c": 16.317}, "sites": [["Na", "3a", 0, 0, 0], ["In", "3b", 0, 0, 0.5], ["O", "6c", 0, 0, 0.2381]], "relaxed_in": "r²SCAN", "starting_structure": "a calculated one from the Materials Project"}, "notes_on_the_results": {"notes": ["Band gap by evGW₀: 4.43 eV, indirect, from the zone-boundary point k = (0, 0, 1.5) to Γ. The least direct gap is 4.51 eV, at Γ. Here k is in the reciprocal axes of the conventional cell.", "Between the two edge states r²SCAN gives a gap of 2.69 eV, one step of GW from it gives 4.23 and evGW₀ gives 4.43.", "One step keeps only the share Z of the correction, 0.76 at the top and 0.84 at the bottom, and iterating the levels restores part of the rest.", "Convergence: the first step is our DFT code's, extrapolated in its k-mesh and basis, with a remainder that is fitted to higher cutoffs in small cells. What the cycles add to it is VASP's, on 50 k-points with the screening cut off at 100 eV. The numerical error is about ±0.09 eV, its largest part from the first step's extrapolations.", "Spin–orbit coupling changes r²SCAN's gap by under 0.02 eV, which isn't included."], "on_the_method": {"caveats": ["The numerical error is about ±0.09 eV, its largest part from the first step's extrapolations."], "uncertainty_of_the_calculation": {"band gap": "0.09 eV"}}}, "run_times": {"this_calculation": ["Our DFT code, G₀W₀@r²SCAN quasiparticle energies with their ground state, 6 runs (4 atoms): from 4 s (16 k-points, 129 bands, 100 eV screening cutoff) to 15 s (16 k-points, 920 bands, 400 eV screening cutoff) on 4 vCPUs (AMD EPYC), summing to 43 s.", "Our DFT code, r²SCAN single point with band energies (4 atoms, 196 k-points, bands at 24 k-points): 3 s on 4 vCPUs (AMD EPYC).", "Our DFT code, r²SCAN+SOC single point with band energies (4 atoms, 196 k-points, with a search for the band edges over many further k-points): 7 s on 4 vCPUs (AMD EPYC)."]}}